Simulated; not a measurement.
{"formula": "Ba2Ag5Au3", "space_group": "Ibam", "property": "Mössbauer parameters", "of": {"nucleus": "197Au"}, "method": {"name": "r²SCAN", "program": "dft", "known_error": "Those of linear gold(I) were 11 to 38% too small, and those of square-planar gold(III) up to 1.9 mm/s off, most of all where the measured one is near zero."}, "notes": ["Spin–orbit coupling is left out, which can move the gradients at and beside Au. In our tests it moved some heavy elements' by next to nothing, and Bi's in Bi₂Se₃ by over half.", "The line was fitted to shifts from −1.47 to +2.45 mm/s, so one outside that range may be further off."], "structure": {"cell": {"a": 11.384, "b": 13.556, "c": 6.349}, "sites": [["Ba", "8j", 0.2261, 0.3742, 0], ["Ag", "4a", 0, 0, 0.25], ["Ag", "8g", 0, 0.2091, 0.25], ["Ag", "8j", 0.0991, 0.6459, 0], ["Au", "4b", 0.5, 0, 0.25], ["Au", "8j", 0.1643, 0.1099, 0]], "relaxed_in": "r²SCAN", "starting_structure": "a calculated one from the Alexandria database"}, "values": {"sites": {"Au1": {"isomer_shift_mm_per_s": null, "quadrupole_splitting_mm_per_s": 2.27, "Vzz_1e21_V_per_m2": 21.0, "asymmetry": 0.34, "Vzz_axis": "along a"}, "Au2": {"isomer_shift_mm_per_s": null, "quadrupole_splitting_mm_per_s": -2.57, "Vzz_1e21_V_per_m2": -24.2, "asymmetry": 0.08, "Vzz_axis": "towards a neighbouring Ag"}}}, "ground_state": {"method": "r²SCAN", "program": "dft", "energy_above_hull_meV_per_atom": 59, "magnetic_order": "none"}, "notes_on_the_results": {"notes": ["The parameters are for atoms at rest. Velocities are for the γ ray of 77.3 keV. The splitting has the sign of eQVzz, for the ground level's tabulated quadrupole moment Q of +547 mb (Stone, IAEA, INDC(NDS)-0833, 2021). A site's number counts its element's sites in the structure's order.", "At Au1 the isomer shift comes out as +4.88 mm/s.", "At Au2 the isomer shift comes out as +5.16 mm/s.", "By Löwdin's projections in the DFT code, Au1's d orbitals hold 9.78 electrons, and dxy + dx²−y² − (dxz + dyz)/2 − dz² is 0.00, with z along the axis of Vzz; Au2's d orbitals hold 9.77 electrons, and dxy + dx²−y² − (dxz + dyz)/2 − dz² is 0.00, with z along the axis of Vzz. These counts move charge from anions to cations, so they compare only between sites with like neighbours, and to about 0.03 electron. A positive imbalance makes Vzz more positive, but uneven p orbitals, which aren't counted, often outweigh it.", "The isomer shift is against a source in Pt, from the density at the nucleus by a straight line that is fitted to the measured shifts of 12 sites. It misses those by nearly a fifth of their range, so the shift isn't given as a value."]}, "run_times": {"this_property": ["r²SCAN single point with electric field gradients (20 atoms, 432 k-points): 99 s on 16 vCPUs (Intel Xeon).", "r²SCAN single point with electric field gradients on a coarser k-mesh as a check (20 atoms, 256 k-points): 86 s on 4 vCPUs (Intel Xeon).", "r²SCAN single point (20 atoms, 256 k-points): 28 s on 16 vCPUs (AMD EPYC).", "Together these used 40 vCPU-minutes."]}}